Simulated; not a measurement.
{"formula": "CaZn2(AsO4)2·4H2O", "space_group": "Pc", "property": "effective masses", "method": {"name": "r²SCAN without spin–orbit coupling or phonons, as the bare bands' conductivity masses, averaged over each edge's carriers at 300 K", "program": "The DFT code and BoltzTraP2 26.3.1", "known_error": "We have no test on bands as narrow as its holes', whose masses depend strongly on the functional, and whose real carriers often hop as small polarons, while in our tests the electrons' masses of 12 semiconductors were 8% off HSE06's."}, "notes": ["A carrier's mass is the harmonic mean over directions.", "The distance to the next band is the least at one k-point, among the states within 0.1 eV of the edge.", "A density-of-states mass gives the effective density of states at 300 K, and can lie under the conductivity mass where a band isn't parabolic.", "Values are capped at 50 mₑ. A heavier mass is only rough, and the interpolation's noise can make it far too light.", "Coordinates of k are in the reciprocal axes of the conventional cell.", "The remaining notes are on the crystal's structure and ground state.", "The gap in r²SCAN is typically 20 to 30% too narrow, by our tests."], "structure": {"cell": {"a": 9.365, "b": 5.315, "c": 10.909, "beta": 92.15}, "sites": [["Ca", "2a", 0.0044, 0.2321, 0.0024], ["Zn", "2a", 0.4931, 0.0442, 0.8933], ["Zn", "2a", 0.4977, 0.4506, 0.5943], ["H", "2a", 0.0453, 0.4344, 0.7249], ["H", "2a", 0.0418, 0.2366, 0.3568], ["H", "2a", 0.1999, 0.1529, 0.6188], ["H", "2a", 0.2515, 0.0843, 0.182], ["H", "2a", 0.7469, 0.3671, 0.8484], ["H", "2a", 0.8232, 0.3775, 0.3848], ["H", "2a", 0.9334, 0.2962, 0.6371], ["H", "2a", 0.9421, 0.0648, 0.2714], ["As", "2a", 0.3099, 0.4752, 0.3335], ["As", "2a", 0.6786, 0.0296, 0.1551], ["O", "2a", 0.1391, 0.4787, 0.8693], ["O", "2a", 0.1915, 0.0288, 0.1117], ["O", "2a", 0.3364, 0.3911, 0.6966], ["O", "2a", 0.3403, 0.1626, 0.3274], ["O", "2a", 0.4246, 0.3864, 0.94], ["O", "2a", 0.572, 0.1163, 0.5433], ["O", "2a", 0.6368, 0.333, 0.1699], ["O", "2a", 0.6432, 0.1296, 0.7844], ["O", "2a", 0.8122, 0.4486, 0.9087], ["O", "2a", 0.8521, 0.0047, 0.6263], ["O", "2a", 0.9729, 0.0968, 0.3571], ["O", "2a", 1.0001, 0.439, 0.6425]], "relaxed_in": "r²SCAN", "starting_structure": "a measured one from the Crystallography Open Database"}, "values": {"electron_mass_mₑ": 0.51, "electron_masses_by_direction_mₑ": {"along b": 0.45, "along c": 0.46, "normal to the bc plane": 0.66}, "electron_density_of_states_mass_mₑ": 0.5, "effective_density_of_conduction_states_at_300_K_per_cm3": 9e+18, "conduction_bottom_at": "Γ", "distance_to_the_next_conduction_band_eV": 1.23, "hole_mass_mₑ": 26, "hole_masses_by_direction_mₑ": {"along c": 12, "along b": 46, "normal to the bc plane": "over 50"}, "hole_density_of_states_mass_mₑ": 13, "effective_density_of_valence_states_at_300_K_per_cm3": 1.1e+21, "valence_top_at": "zone-boundary point k = (0, 0.5, 0)", "distance_to_the_next_valence_band_eV": 0.0}, "ground_state": {"method": "r²SCAN", "program": "dft", "energy_above_hull_meV_per_atom": 11, "magnetic_order": "none"}, "notes_on_the_results": {"notes": ["Holes, whose edge lies at the zone-boundary point k = (0, 0.5, 0): 11.5 mₑ along c, 46.1 along b and 110 normal to the bc plane, with a harmonic mean of 25.5. Their density-of-states mass, with all bands and valleys, is 12.6 mₑ. At the edge's own wavevector, the next band lies 0.07 eV lower. Among the states within 0.1 eV of the edge, that vertical distance falls to zero."]}, "run_times": {"this_property": ["r²SCAN single point with band energies, 5 runs (50 atoms, 24 k-points): from 28 s (bands at 33 k-points) to 3.3 min (bands at 320 k-points) on 16 vCPUs (AMD EPYC), summing to 11 min.", "BoltzTraP2, band interpolation and Boltzmann transport (50 atoms, 11 bands, 420 irreducible k-points): 5 s on 4 vCPUs (AMD EPYC).", "Together these used 2.8 vCPU-hours."]}}